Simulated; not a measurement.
{"formula": "Au3SbS3", "space_group": "R3c", "property": "point defect", "of": {"defect": "F on S's site"}, "method": {"name": "r²SCAN supercell at one k-point, searched from several starting structures in PBEsol, corrected for its size, and set against HSE06's band edges", "program": "VASP 6.6.1, with our DFT code for the band edges and the permittivity, and pydefect 0.10.1 for the correction"}, "notes": ["Charges from +3 to −1 were calculated, in a supercell of 56 atoms whose images lie 11.0 Å apart. There, at one mean-value k-point, away from Γ, VASP relaxed 21 defect structures with PBEsol, and then, with r²SCAN, the best at each charge that the defect held. A relaxation stops, often at its first step in the second functional, once it is predicted to gain under 4 meV more in the first or 8 meV in the second, and that gain is counted. One that runs out of steps may have up to 50 meV left. The size correction (after Kumagai and Oba) uses a static permittivity of 11.7 to 12.6 by axis.", "The band edges are HSE06's, by our DFT code, 2.0 eV apart. Aligned by the mean electrostatic potential, HSE06's valence-band top lies 0.34 eV below r²SCAN's, and its conduction-band bottom 0.13 eV above r²SCAN's, whose gap is 1.54 eV with the supercell's settings. These values leave out spin–orbit coupling, which narrows the ground state's gap by 0.09 eV. Unless it is said below, a deep level stays put while those edges move, so its depth changes by that edge's shift.", "Only the nearest neighbours are listed, so longer bonds may be left out.", "The remaining notes are on the crystal's structure and ground state.", "The gap in r²SCAN is typically 20 to 30% too narrow, by our tests."], "caution": "Some of these results are doubtful; see the notes after them.", "structure": {"cell": {"a": 10.952, "c": 9.267}, "sites": [["Au", "18b", 0.0628, 0.281, 0], ["Sb", "6a", 0, 0, 0.3147], ["S", "18b", 0.2102, 0.4445, 0.831]], "relaxed_in": "r²SCAN", "starting_structure": "a guess, made by putting other elements into another crystal's structure, and relaxing or resizing it with learned potentials"}, "values": {"stable_charges": null, "transition_levels": null, "formation_energy_with_fermi_level_at_valence_band_top_eV": null, "formation_energy_with_fermi_level_in_mid_gap_eV": null}, "ground_state": {"method": "r²SCAN", "program": "our DFT code", "energy_above_hull_meV_per_atom": 3, "magnetic_order": "none"}, "notes_on_the_results": {"notes": ["The defect's levels aren't settled, since at a charge of 0 and −1 the whole cell rearranged. Started from the same rearrangement, the perfect supercell gains nothing that matters in PBEsol, so the rearrangement is the defect's own, and reaches too far for this cell.", "The study goes on without counting those runs of the defect, so none of the numbers below is settled. As the Fermi level rises through the gap, the defect's charge goes from +1 to −1. (+1/−1) lies 1.29 eV above the valence-band top and 0.72 eV below the conduction-band bottom. It takes more than one electron at once (negative U), and there the charge 0 lies 0.19 eV higher. A missing state could only deepen the donor level.", "At a charge of +1, it has 1 Sb at 2.08 Å and 1 Au at 2.21 Å, where S had 2 Au at 2.32 Å and 1 Sb at 2.53 Å (of which 1 Au is now 3.95 Å away), and lies 0.8 Å off the site, and one Au atom has moved 2.0 Å away from the defect's site. At a charge of −1, it has 1 Au at 2.03 Å, where S had 2 Au at 2.32 Å and 1 Sb at 2.53 Å (of which 1 Au is now 3.00 Å away and 1 Sb is now 3.12 Å away), and lies 1.1 Å off the site, and one Au atom has moved 1.1 Å off its site.", "Formation energy, not settled: 2.05 eV with the Fermi level in mid-gap (1.05 eV at the valence-band top and 1.62 eV at the conduction-band bottom), under the conditions of growth that favour the defect most, with chemical potentials, counted from the elements at 0 K, of −3.22 eV for F and −0.34 eV for S, in equilibrium with elemental Au, solid Au₂S from the Materials Project, solid Sb₂S₃ from the Materials Project and solid SbF₃ from the Materials Project. These energies put the crystal 3 meV per atom above its competing phases of other formulas, which is within the functional's error, so it is taken as level with them, which narrows the chemical potentials' range or fixes them.", "At a charge of −1 the defect can capture a hole from the valence-band top, which frees 1.10 eV. Its luminescence isn't settled, since its levels aren't, so these numbers are only for information. The atoms then move, by 11.2 amu^½ Å in mass-weighted distance, and give 0.32 eV to phonons, so the emission peaks at 0.78 eV. Of that relaxation, 0.03 eV is the correction for the cell's size, mostly for the ions' polarisation beyond it. The motion and its forces are only those within the cell. By the forces that set off that motion, the phonons' mean energy is 15 meV, and so the Huang–Rhys factor is 21. That makes the band 0.16 eV wide at half its height in the cold, and 0.31 eV at 300 K. The two states' parabolas cross 0.48 eV up, which is the classical barrier to capture without light. Any error in HSE06's gap passes into these energies. This capture is at the level (0/−1), 1.10 eV above the valence-band top and 0.91 eV below the conduction-band bottom. That isn't among the levels above, since the state at a charge of 0 misses being stable by 0.19 eV where it comes nearest. In that state, with one unpaired electron and 42% of the atoms' spin on one Sb and one Au, it has 1 Au at 2.11 Å and 1 Sb at 2.24 Å, where S had 2 Au at 2.32 Å and 1 Sb at 2.53 Å (of which 1 Au is now 2.93 Å away), and lies 0.8 Å off the site, and one Au atom has moved 1.2 Å off its site.", "At a charge of 0 and −1 at least one starting structure didn't settle, or rearranged the whole cell, and is left out.", "These further numbers aren't settled. States at a charge of 0 and −1 aren't counted, since the whole cell rearranged. If they are counted, then by r²SCAN's own states, at +1, 0 and −1, the uncounted state at a charge of 0 misses being stable by 0.15 eV, and the uncounted state at a charge of −1 misses being stable by 0.25 eV.", "The remaining notes are on the crystal's structure and ground state.", "Learned potentials relaxed some other structures of this formula and put them higher, and DFT didn't calculate them, so one may still be lower."], "on_the_method": {"known_error": "Twenty donors' levels were 0.15 eV from measured ones on average, but the seven deeper than 0.1 eV were 0.4 off and the worst 1.4; formation energies were 0.5 eV off for Schottky and Frenkel pairs, nearly all in halides, and a like calculation of neutral oxygen vacancies was 0.8 eV off."}}, "run_times": {"this_property": ["Our DFT code, r²SCAN single point (14 atoms, 54 k-points): 14 s on 4 vCPUs (Intel Xeon).", "Our DFT code, HSE06 single point with band energies (14 atoms, 54 k-points, bands at 4 k-points): 2.9 min on 16 vCPUs (Intel Xeon).", "Our DFT code, r²SCAN single point with band energies (14 atoms, 4×4×4 k-mesh, bands at 4 k-points): 12 s on 4 vCPUs (Intel Xeon).", "Our DFT code, r²SCAN DFPT Γ-point phonons, permittivity and Born charges with their ground state (14 atoms, 54 k-points, further k-points of its own for the field's response): 61 s on 16 vCPUs (AMD EPYC).", "pydefect, finite-size charge corrections, 21 runs: 2 to 3 s each on 4 vCPUs (AMD EPYC), summing to 50 s.", "Its runs, timed or not, include those on the perfect crystal, and any on an element, but not those behind its hull of competing phases."]}}